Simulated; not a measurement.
{"formula": "CuC3N2H4Cl3", "space_group": "P-1", "property": "orbital make-up of the electronic states", "method": {"name": "r²SCAN+rVV10, with Löwdin's projections of the states", "program": "our DFT code", "known_error": "In our tests on 61 crystals, our DFT code and VASP agreed within 0.05 eV on a centre and 1 point on a share nine times in ten, but another choice of orbitals often changes a share by 10 to 60% of itself, and typically moves a centre by 0.1 eV, or by 0.3 for an early metal's d and 0.7 for a metal's p."}, "notes": ["Our DFT code projects the states on free atoms' orbitals, made orthogonal by Löwdin's method, and our own script averages over energy, so counts and shares are approximate.", "A shell's centre is the mean energy of the middle 80% of its filled states, over all its element's atoms, and its marks are the means around their 10% and 90% points. Its count includes its share of the bonds, so a formally empty shell has one too.", "Energies are from the valence-band top, and states are counted down to −12 eV. A shell may have gaps between its marks, so its centre is a mean and needn't be a level. Weight in a distant band can pull a mark far out, and the centre too.", "The shares of the highest filled and the lowest empty state are means over any states that are degenerate with them. Those within 0.3 eV can differ, since a flatter band nearby can outweigh that state.", "The rest of the states lies in shells that aren't named, such as most elements' outer s, or in no orbital, as between the atoms. Most metals' empty p shells aren't projected on, so their neighbours' counts and shares take in part of that weight.", "The remaining notes are on the crystal's structure and ground state.", "r²SCAN binds monovalent Cu in halides too weakly against divalent Cu and the metal, by 0.3 to 0.5 eV for each Cu atom in our tests against measurement. So it makes the real CuCl, CuBr and CuI unstable, and halides with less Cu too stable.", "Without a U, the gap in r²SCAN+rVV10 of a compound with moments on an open d shell can be several times too narrow.", "r²SCAN+rVV10 can choose the wrong magnetic order, or give one to a crystal that really has none."], "caution": "Some of these results are doubtful; see the notes after them.", "structure": {"cell": {"a": 3.779, "b": 9.146, "c": 10.671, "alpha": 113.25, "beta": 95.5, "gamma": 100.26}, "sites": [["Cu", "2i", 0.1837, 0.1029, 0.4054], ["C", "2i", 0.0055, 0.52, 0.1865], ["C", "2i", 0.0733, 0.5393, 0.9579], ["C", "2i", 0.3232, 0.6907, 0.0035], ["N", "2i", 0.1862, 0.5902, 0.778], ["N", "2i", 0.3834, 0.7169, 0.8924], ["H", "2i", 0.1814, 0.6317, 0.265], ["H", "2i", 0.1939, 0.5943, 0.6829], ["H", "2i", 0.4588, 0.7801, 0.1059], ["H", "2i", 0.55, 0.8139, 0.8829], ["Cl", "2i", 0.0783, 0.0404, 0.1771], ["Cl", "2i", 0.2688, 0.1238, 0.6308], ["Cl", "2i", 0.3103, 0.6927, 0.5372]], "relaxed_in": "r²SCAN+rVV10", "starting_structure": "a measured one from the Crystallography Open Database"}, "values": {"filled_shells": {"Cu 3d": {"electrons_per_atom": 9.4, "centre_eV": -1.93, "lower_mark_eV": -3.8, "upper_mark_eV": -0.5}, "C 2p": {"electrons_per_atom": 2.7, "centre_eV": -5.46, "lower_mark_eV": -9.9, "upper_mark_eV": -1.4}, "N 2p": {"electrons_per_atom": 3.1, "centre_eV": -6.8, "lower_mark_eV": -10.7, "upper_mark_eV": -1.9}, "H 1s": {"electrons_per_atom": 0.6, "centre_eV": -7.91, "lower_mark_eV": -10.9, "upper_mark_eV": -5.3}, "Cl 3p": {"electrons_per_atom": 5.6, "centre_eV": -2.09, "lower_mark_eV": -4.1, "upper_mark_eV": -0.5}}, "shares_within_0.3_eV_of_the_valence_band_top_percent": {"Cl 3p": 58, "Cu 3d": 39, "C 2p": 1, "the rest": 2}, "shares_within_0.3_eV_of_the_conduction_band_bottom_percent": {"Cu 3d": 52, "Cl 3p": 44, "the rest": 3}, "shares_of_the_highest_filled_state_percent": {"Cl 3p": 58, "Cu 3d": 40, "the rest": 2}, "shares_of_the_lowest_empty_state_percent": {"Cu 3d": 54, "Cl 3p": 42, "the rest": 3}}, "ground_state": {"method": "r²SCAN+rVV10", "program": "our DFT code", "energy_above_hull_meV_per_atom": 180, "magnetic_order": "antiferromagnetic"}, "notes_on_the_results": {"notes": ["What a shell has below the lowest energy that is counted, as in the 2s bands of N, O and F, is left out, so its count can be short. That limit may run through a band here, so the marks and centres of N 2p and H 1s may depend on it."]}, "run_times": {"this_property": ["Our DFT code, r²SCAN+rVV10 single point with density of states (26 atoms, 63 k-points, 630-point k-mesh for the density of states, spin-polarised): 3.9 min on 16 vCPUs (AMD EPYC)."]}}